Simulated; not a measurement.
{"material": "amorphous SiO₂/largely crystalline HfO₂ with an oxide layer of 50% Ba and 50% Mg", "family": "dipole layers between amorphous silica and largely crystalline hafnia", "design": {"dopant": "Ba", "codopant": "Mg", "share": 50}, "added_cations_1e14_per_cm2": {"Ba": 3.63, "Mg": 3.63}, "method": "Learned potentials made this structure. NEP89 quenched the two films, and PET-MAD relaxed them, and then, with every mass set to 25 u, melted the middle of the stack at 5000 K, held it at 3200 K for 4.5 ps, cooled it to 1400 K in 9 ps and then to 100 K, and relaxed it. r²SCAN at 500 eV (PAW, Γ point, dipole correction) then relaxed it for up to 12 steps, towards 0.12 eV/Å. Atoms tagged 0 stayed where the potentials put them, and those tagged 2 moved as one body. The undoped stacks' and crystalline oxides' values were calculated beforehand in the DFT code, with the same PAW files. A threshold shift is the vacuum step of a blank, which is the same stack with a layer of HfO₂, less this stack's.", "check_against_measurements": "This method missed its check: for six elements, differences between mean shifts were 0.32 V off, where 0.25 was allowed and predicting no change gives 0.44. That supports a large change's direction, and not its size. The other quantities are unchecked. No measured shift was compared for Ba.", "limits": "There is no silicon channel, gate metal or fixed charge, and the layer was put at the interface by hand. The potentials have no explicit long-range electrostatics. PET-MAD's energies favour large dipoles more than r²SCAN's do, so it probably exaggerates differences between layers. The slab's free faces can set its gap. The melt's height is fixed by an assumed volume for each oxide, which the added thickness mostly repeats.", "note": "This is one small glass. Its step scatters from glass to glass by 0.6 to 1.2 V, depending on the layer, so only the mean of many is a prediction. A state's shares are as the DFT code divides it among the atoms, and another division would give other shares.", "zero_of_the_shifts": "The blank only adds HfO₂ to HfO₂, which should shift nothing, yet its vacuum step lies 0.26 ± 0.05 V from that of the stack with no layer, for an unknown cause. So the zero of these shifts is unsure by about that much, and those from the blank were mostly more negative than the measured ones.", "threshold_shift_of_all_cells_V": {"mean": -0.983, "standard_error": 0.074, "cells": 128, "mean_from_the_stack_with_no_layer": -0.718}, "r2SCAN": {"vacuum_step_hafnia_less_silica_eV": -1.034, "slab_gap_eV": 3.576, "highest_filled_state_shares": {"O": 0.96, "Si": 0.02, "Hf": 0.01, "Mg": 0.01, "Ba": 0.01}, "lowest_empty_state_shares": {"O": 0.45, "Si": 0.0, "Hf": 0.45, "Mg": 0.01, "Ba": 0.09}, "threshold_shift_V": -0.757, "largest_force_left_eV_per_angstrom": 0.111, "dopants": {"Ba": {"effective_coordination_number": 6.13, "oxygen_bond_angstrom": 2.76, "share_of_its_oxygens_on_Si": 0.67, "share_of_its_oxygens_on_Hf": 0.43}, "Mg": {"effective_coordination_number": 3.89, "oxygen_bond_angstrom": 1.989, "share_of_its_oxygens_on_Si": 0.56, "share_of_its_oxygens_on_Hf": 0.5}}, "Si_O_Si_bridges": 41, "oxygens_on_one_Si": 14, "O_O_bonds": 0}, "structure_from_the_learned_potentials": {"cell_angstrom": [10.5, 10.5, 29.0], "elements": "O O Si O Si O Si O O O O Si O Si O O Si O O O O O O Si O O O O Si O O O Si Si Si O O Si O O Si O Si O O Si Si O O Si O Si Si O Si Si O O O O O O O O O O O Si O O Si Si Hf O O Hf O Hf Hf O O O O O O Hf O Hf O O O O O Hf Hf O Hf Hf O O Hf Hf O O Hf Hf Hf O O Hf O Hf O O O O O O Hf Hf O O O Hf O Hf O O O O O O O O O O O O Hf O O O Hf Hf O O Mg O O Ba O O Ba Mg Mg Ba Ba Mg O O", "tags": "1110001100010010101011111100111101111010010011000101000010111001101101012222221122122222112122221221112112112121112222121212112111211111211211211111111111111111", "positions_angstrom": [[5.812, 2.334, 9.824], [9.647, 5.244, 9.787], [8.526, 7.794, 12.897], [10.055, 2.446, 9.146], [4.059, 4.326, 6.196], [10.076, 6.903, 7.987], [3.174, 1.036, 15.045], [8.783, 1.048, 13.141], [9.13, 8.247, 6.109], [6.52, 6.773, 7.95], [8.006, 0.011, 6.041], [4.031, 7.806, 10.347], [5.602, 4.932, 6.13], [1.937, 6.441, 5.888], [0.633, 7.512, 9.945], [5.473, 0.71, 6.778], [4.513, 3.63, 13.64], [7.048, 4.171, 8.182], [9.411, 6.92, 11.811], [9.766, 10.467, 7.894], [8.877, 0.557, 10.447], [5.636, 8.022, 10.132], [3.305, 9.135, 9.677], [3.036, 0.302, 9.559], [5.714, 4.127, 14.619], [7.131, 7.134, 13.322], [3.003, 5.303, 5.35], [2.064, 6.485, 7.513], [8.108, 0.312, 11.86], [4.949, 2.746, 12.338], [3.46, 6.5, 9.586], [3.568, 2.65, 14.619], [3.913, 1.186, 6.622], [9.588, 6.833, 10.181], [6.491, 3.772, 9.632], [3.774, 7.585, 11.968], [3.268, 0.063, 13.782], [9.46, 9.825, 6.404], [7.846, 3.63, 10.574], [7.665, 1.368, 8.235], [1.809, 9.397, 6.145], [8.252, 7.654, 9.674], [6.841, 5.403, 7.127], [6.835, 9.361, 8.154], [6.515, 0.667, 11.756], [9.458, 3.713, 10.289], [6.793, 7.977, 9.009], [0.389, 10.054, 5.62], [3.007, 0.001, 5.912], [3.266, 6.546, 13.257], [3.948, 2.685, 5.903], [3.691, 4.876, 9.303], [1.074, 7.456, 8.348], [0.328, 6.162, 5.583], [9.141, 1.09, 8.91], [9.542, 6.713, 6.461], [8.413, 0.159, 15.72], [3.537, 4.511, 7.676], [4.12, 0.753, 10.702], [1.119, 5.844, 16.159], [2.687, 3.934, 10.062], [3.166, 1.264, 8.068], [1.465, 8.93, 7.708], [10.461, 3.374, 11.476], [1.675, 6.638, 13.309], [2.218, 7.992, 5.383], [9.558, 8.112, 14.106], [5.335, 1.655, 11.203], [8.254, 5.712, 6.347], [1.617, 0.674, 10.164], [6.946, 0.243, 7.284], [8.17, 1.431, 14.686], [9.883, 8.863, 23.213], [2.88, 2.366, 21.644], [8.128, 4.77, 23.64], [8.132, 0.956, 22.125], [9.878, 2.368, 21.641], [4.63, 0.956, 22.128], [6.183, 2.318, 19.447], [8.07, 1.672, 19.913], [2.88, 7.614, 21.628], [1.131, 10.008, 23.645], [8.106, 9.028, 19.477], [8.134, 10.012, 23.646], [9.882, 5.086, 21.825], [6.382, 8.865, 23.217], [6.38, 10.34, 21.836], [1.133, 6.201, 22.108], [5.761, 3.441, 17.702], [2.813, 0.759, 18.242], [4.628, 10.011, 23.65], [1.219, 1.405, 20.098], [9.886, 7.614, 21.625], [2.882, 3.619, 23.226], [6.381, 3.622, 23.221], [8.129, 2.326, 23.597], [2.98, 2.274, 19.531], [9.88, 3.62, 23.223], [9.883, 10.34, 21.829], [3.17, 8.885, 17.476], [10.054, 7.263, 15.931], [1.298, 10.071, 17.308], [4.633, 2.324, 23.601], [10.001, 0.594, 18.048], [6.414, 7.668, 19.366], [1.131, 0.955, 22.123], [9.982, 2.014, 19.448], [1.081, 8.821, 19.103], [1.131, 7.565, 23.584], [9.71, 7.751, 19.387], [1.132, 4.764, 23.641], [1.168, 5.251, 18.13], [4.409, 0.685, 16.104], [3.03, 6.354, 17.918], [6.381, 5.087, 21.82], [8.134, 7.572, 23.579], [6.376, 2.367, 21.641], [2.883, 5.084, 21.827], [4.57, 5.019, 18.501], [8.132, 6.205, 22.106], [2.685, 3.814, 18.29], [4.633, 4.768, 23.642], [8.11, 6.504, 19.983], [2.881, 8.862, 23.216], [1.223, 6.331, 19.902], [8.067, 10.11, 17.598], [1.127, 2.321, 23.598], [4.569, 6.39, 20.017], [6.149, 6.166, 18.02], [10.39, 3.675, 18.544], [6.383, 7.617, 21.627], [3.946, 7.193, 14.587], [9.915, 6.32, 17.952], [4.695, 1.048, 19.886], [8.718, 5.826, 15.329], [1.153, 8.61, 15.899], [4.635, 7.571, 23.579], [4.64, 8.882, 19.605], [4.666, 10.223, 18.026], [2.881, 10.339, 21.832], [9.392, 8.587, 17.321], [6.311, 8.941, 17.577], [4.632, 6.203, 22.106], [2.884, 7.815, 19.409], [6.442, 0.972, 17.918], [1.739, 0.914, 15.79], [5.617, 2.341, 15.978], [8.842, 2.807, 15.182], [3.705, 4.945, 13.1], [8.175, 4.493, 17.322], [4.651, 3.614, 19.96], [6.567, 1.439, 14.572], [5.581, 9.384, 14.038], [1.396, 2.58, 10.284], [2.715, 7.358, 16.116], [1.251, 9.197, 12.841], [0.317, 4.242, 13.967], [7.019, 5.566, 14.382], [5.264, 4.8, 9.879], [8.148, 9.227, 12.187]]}, "structure_after_r2SCAN": {"cell_angstrom": [10.5, 10.5, 29.0], "elements": "O O Si O Si O Si O O O O Si O Si O O Si O O O O O O Si O O O O Si O O O Si Si Si O O Si O O Si O Si O O Si Si O O Si O Si Si O Si Si O O O O O O O O O O O Si O O Si Si Hf O O Hf O Hf Hf O O O O O O Hf O Hf O O O O O Hf Hf O Hf Hf O O Hf Hf O O Hf Hf Hf O O Hf O Hf O O O O O O Hf Hf O O O Hf O Hf O O O O O O O O O O O O Hf O O O Hf Hf O O Mg O O Ba O O Ba Mg Mg Ba Ba Mg O O", "tags": "1110001100010010101011111100111101111010010011000101000010111001101101012222221122122222112122221221112112112121112222121212112111211111211211211111111111111111", "positions_angstrom": [[5.764, 2.331, 9.659], [9.608, 5.208, 9.697], [8.487, 7.79, 12.741], [10.055, 2.446, 9.146], [4.059, 4.326, 6.196], [10.076, 6.903, 7.987], [3.194, 1.125, 14.676], [8.904, 1.049, 12.937], [9.13, 8.247, 6.109], [6.52, 6.773, 7.95], [8.006, 0.011, 6.041], [4.026, 7.845, 10.242], [5.602, 4.932, 6.13], [1.937, 6.441, 5.888], [0.635, 7.488, 9.936], [5.473, 0.71, 6.778], [4.495, 3.709, 13.382], [7.048, 4.171, 8.182], [9.364, 6.856, 11.714], [9.766, 10.467, 7.894], [8.952, 0.472, 10.384], [5.637, 8.038, 10.116], [3.312, 9.147, 9.539], [3.034, 0.305, 9.512], [5.698, 4.138, 14.386], [7.092, 7.14, 13.171], [3.003, 5.303, 5.35], [2.064, 6.485, 7.513], [8.116, 0.293, 11.748], [4.992, 2.804, 12.128], [3.476, 6.506, 9.537], [3.456, 2.75, 14.259], [3.913, 1.186, 6.622], [9.578, 6.798, 10.094], [6.471, 3.764, 9.609], [3.725, 7.702, 11.841], [3.295, 0.132, 13.433], [9.46, 9.825, 6.404], [7.822, 3.586, 10.555], [7.665, 1.368, 8.235], [1.809, 9.397, 6.145], [8.261, 7.662, 9.624], [6.841, 5.403, 7.127], [6.835, 9.361, 8.154], [6.556, 0.708, 11.589], [9.434, 3.697, 10.251], [6.793, 7.977, 9.009], [0.389, 10.054, 5.62], [3.007, 0.001, 5.912], [3.278, 6.61, 13.068], [3.948, 2.685, 5.903], [3.693, 4.878, 9.299], [1.074, 7.456, 8.348], [0.328, 6.162, 5.583], [9.141, 1.09, 8.91], [9.542, 6.713, 6.461], [8.531, 0.157, 15.422], [3.537, 4.511, 7.676], [4.149, 0.708, 10.628], [1.217, 5.863, 15.814], [2.674, 3.947, 10.054], [3.166, 1.264, 8.068], [1.465, 8.93, 7.708], [10.455, 3.387, 11.425], [1.694, 6.711, 13.192], [2.218, 7.992, 5.383], [9.541, 8.206, 13.886], [5.348, 1.655, 11.059], [8.254, 5.712, 6.347], [1.628, 0.669, 10.156], [6.946, 0.243, 7.284], [8.261, 1.444, 14.448], [9.996, 8.926, 22.768], [2.993, 2.428, 21.199], [8.242, 4.832, 23.194], [8.245, 1.018, 21.679], [9.991, 2.431, 21.196], [4.744, 1.018, 21.682], [6.285, 2.377, 19.026], [8.176, 1.672, 19.442], [2.993, 7.676, 21.182], [1.245, 10.07, 23.2], [8.179, 9.087, 19.141], [8.248, 10.075, 23.2], [9.995, 5.149, 21.38], [6.495, 8.927, 22.772], [6.493, 10.403, 21.39], [1.246, 6.264, 21.662], [5.889, 3.514, 17.318], [2.908, 0.819, 17.834], [4.741, 10.074, 23.205], [1.335, 1.452, 19.662], [10.0, 7.677, 21.18], [2.995, 3.682, 22.78], [6.494, 3.685, 22.776], [8.242, 2.389, 23.151], [3.088, 2.338, 19.097], [9.993, 3.683, 22.778], [9.996, 10.403, 21.384], [3.254, 8.95, 17.075], [10.125, 7.278, 15.601], [1.386, 10.137, 16.926], [4.746, 2.387, 23.156], [10.114, 0.592, 17.677], [6.494, 7.721, 18.933], [1.245, 1.017, 21.678], [10.101, 2.05, 19.029], [1.162, 8.857, 18.694], [1.244, 7.628, 23.138], [9.789, 7.805, 18.978], [1.245, 4.826, 23.196], [1.298, 5.282, 17.748], [4.442, 0.791, 15.716], [3.131, 6.415, 17.524], [6.495, 5.15, 21.374], [8.247, 7.634, 23.133], [6.49, 2.429, 21.195], [2.996, 5.147, 21.382], [4.678, 5.078, 18.071], [8.245, 6.267, 21.66], [2.828, 3.863, 17.844], [4.746, 4.831, 23.196], [8.199, 6.528, 19.534], [2.994, 8.925, 22.77], [1.367, 6.371, 19.503], [8.144, 10.175, 17.289], [1.24, 2.384, 23.153], [4.7, 6.45, 19.578], [6.241, 6.239, 17.559], [10.544, 3.689, 18.126], [6.496, 7.68, 21.181], [4.052, 7.199, 14.365], [10.055, 6.346, 17.597], [4.794, 1.115, 19.451], [8.814, 5.805, 15.0], [1.19, 8.653, 15.569], [4.748, 7.633, 23.133], [4.726, 8.948, 19.198], [4.748, 10.281, 17.622], [2.994, 10.401, 21.386], [9.346, 8.553, 16.974], [6.392, 9.006, 17.192], [4.745, 6.266, 21.661], [2.979, 7.874, 18.996], [6.506, 1.046, 17.474], [1.756, 0.979, 15.414], [5.745, 2.37, 15.658], [8.898, 2.817, 14.992], [3.741, 5.037, 12.819], [8.293, 4.564, 17.055], [4.763, 3.681, 19.542], [6.669, 1.45, 14.27], [5.581, 9.387, 13.774], [1.389, 2.584, 10.256], [2.746, 7.407, 15.774], [1.223, 9.291, 12.592], [0.427, 4.189, 13.831], [7.005, 5.585, 14.219], [5.263, 4.805, 9.882], [8.05, 9.21, 12.042]]}, "run_times": ["melt and quench of 2 cells with the learned potential PET-MAD, 64 runs (160 atoms): 2,010 to 4,848 s each on 4 vCPUs (AMD EPYC, Intel Xeon).", "r²SCAN relaxation, 128 runs (160 atoms): 110 to 1,041 s each on 16 vCPUs (AMD EPYC, Intel Xeon).", "HSE06 single point, 4 runs (160 atoms): 398 to 559 s each on 16 vCPUs (AMD EPYC)."]}